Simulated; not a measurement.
{"formula": "Sr4AsNTe", "space_group": "Cmcm", "property": "band gap", "method": {"name": "HSE06, without phonons or spin–orbit coupling, but for the values that name the coupling", "program": "dft", "known_error": "In our tests on 150 semiconductors to which it gave 1 to 4 eV, HSE06 missed the measured gap by 0.3 eV on average, and was up to about 1 eV too narrow in ionic ones."}, "notes": ["The change that spin–orbit coupling makes to the gap is from HSE06 made self-consistent with it.", "Coordinates of k are in the reciprocal axes of the conventional cell."], "structure": {"cell": {"a": 7.087, "b": 16.415, "c": 7.089}, "sites": [["Sr", "4c", 0, 0.0802, 0.25], ["Sr", "4c", 0, 0.4059, 0.25], ["Sr", "8d", 0.25, 0.25, 0], ["As", "4c", 0, 0.8861, 0.25], ["N", "4c", 0, 0.2529, 0.25], ["Te", "4c", 0, 0.6067, 0.25]], "relaxed_in": "r²SCAN+rVV10", "starting_structure": "a calculated one from the Alexandria database"}, "values": {"band_gap_eV": 1.17, "gap_type": "indirect", "valence_top_at": "Γ", "conduction_bottom_at": "zone-boundary point k = (0, 1, 0)", "least_direct_gap_eV": 1.33, "least_direct_gap_at": "zone-boundary point k = (0, 1, 0)", "band_gap_with_spin_orbit_eV": 1.13, "least_direct_gap_with_spin_orbit_eV": 1.32}, "ground_state": {"method": "r²SCAN+rVV10", "program": "dft", "energy_above_hull_meV_per_atom": 13, "band_gap_eV": 0.64, "band_gap_with_spin_orbit_eV": 0.63, "magnetic_order": "none"}, "run_times": {"this_property": ["HSE06 single point (14 atoms, 36 k-points): 24 s on 16 vCPUs (AMD EPYC).", "HSE06 single point with band energies (14 atoms, 15 k-points, bands at 1 k-point): 21 s on 16 vCPUs (AMD EPYC).", "HSE06+SOC single point with band energies (14 atoms, 15 k-points, bands at 1 k-point): 93 s on 32 vCPUs (AMD EPYC).", "Together these used 62 vCPU-minutes."]}}